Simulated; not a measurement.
{"formula": "Th2Ag", "space_group": "I4/mcm", "property": "orbital make-up of the electronic states", "method": {"name": "r²SCAN, with Löwdin's projections of the states", "program": "our DFT code", "known_error": "In our tests on 61 crystals, our DFT code and VASP agreed within 0.05 eV on a centre and 1 point on a share nine times in ten, but another choice of orbitals often changes a share by 10 to 60% of itself, and typically moves a centre by 0.1 eV, or by 0.3 for an early metal's d and 0.7 for a metal's p."}, "notes": ["Our DFT code projects the states on free atoms' orbitals, made orthogonal by Löwdin's method, and our own script averages over energy, so counts and shares are approximate.", "A shell's centre is the mean energy of the middle 80% of its filled states, over all its element's atoms, and its marks are the means around their 10% and 90% points. Its count includes its share of the bonds, so a formally empty shell has one too.", "Energies are from the Fermi level, and states are counted down to −12 eV, or −17 for Th 6d. A shell may have gaps between its marks, so its centre is a mean and needn't be a level. Weight in a distant band can pull a mark far out, and the centre too.", "Densities of states are of both spins, and are converged to about 5%, except beside narrow peaks and in dips. Those at the Fermi level are averaged over about 0.1 eV, so beside a steep edge they take in its tail.", "The rest of the states lies in shells that aren't named, such as most elements' outer s, or in no orbital, as between the atoms. Most metals' empty p shells aren't projected on, so their neighbours' counts and shares take in part of that weight.", "The d shell of Th is wide enough to take in part of the neighbours' states, so its weight in the filled states and at the Fermi level can be too high.", "The f shell of Th is empty in the free atom, so its count is mixed in from other states, and its weight in the filled states and at the Fermi level depends much on the projection.", "These states are calculated without spin–orbit coupling, which would split Th 5f and Th 6d."], "values": {"filled_shells": {"Th 6d": {"electrons_per_atom": 3.0, "centre_eV": -1.41, "lower_mark_eV": -4.0, "upper_mark_eV": -0.3}, "Th 5f": {"electrons_per_atom": 0.4, "centre_eV": -0.93, "lower_mark_eV": -4.0, "upper_mark_eV": -0.1}, "Ag 4d": {"electrons_per_atom": 9.6, "centre_eV": -5.51, "lower_mark_eV": -6.0, "upper_mark_eV": -4.8}}, "states_at_the_fermi_level_per_eV_per_atom": 1.24, "mean_states_per_eV_per_atom_in_ranges_from_the_fermi_level": {"−1.5 to 0 eV": 1.08, "−0.3 to 0 eV": 1.08, "0 to 0.3 eV": 1.25, "0 to 1.5 eV": 1.38}, "shares_at_the_fermi_level_percent": {"Th 6d": 63, "Th 5f": 21, "Ag 4d": 2, "the rest": 14}, "states_at_the_fermi_level_per_eV_per_atom_of_its_element": {"Th 6d": 1.17, "Th 5f": 0.39, "Ag 4d": 0.083}}, "structure": {"cell": {"a": 7.612, "c": 5.803}, "sites": [["Th", "8h", 0.1546, 0.6546, 0], ["Ag", "4a", 0, 0, 0.25]], "relaxed_in": "r²SCAN", "starting_structure": "a measured one from the Crystallography Open Database"}, "ground_state": {"method": "r²SCAN", "program": "our DFT code", "energy_above_hull_meV_per_atom": 16, "magnetic_order": "none"}, "notes_on_the_results": {"notes": ["Within 1.5 eV of the Fermi level the density of states, per eV and atom and averaged over about 0.1 eV, is highest (2.59) at the upper end of that range. Within 1.5 eV of the Fermi level it is lowest (0.67) at the lower end of that range."]}, "run_times": {"this_property": ["Our DFT code, r²SCAN single point with density of states (6 atoms, 8×8×8 k-mesh, 14×14×14 k-mesh for the density of states): 15 s on 16 vCPUs (AMD EPYC)."]}}